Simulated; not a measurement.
{"formula": "Ba3Y2WO9", "space_group": "Immm", "property": "dielectric response", "method": {"name": "r²SCAN perturbation theory, at 0 K", "program": "dft"}, "notes": ["The indices and the reflectance, at normal incidence, hold well below the gap and above the vibrations, and the polarisability is by Clausius and Mossotti's relation. A single permittivity is a mean over directions, and the single index and the reflectance follow from the mean electronic permittivity. The principal indices are listed lowest first, and the birefringence is their spread.", "Tensors have x along a and y in the plane of a and b, and a Born tensor is that of the atom at its site's listed position, with a row for each direction of the field. An element's sites are numbered in the structure's order.", "The listed frequencies are harmonic, at Γ and transverse, with each degenerate set given once, and a negative one is imaginary. Stability away from Γ wasn't calculated.", "The values leave out spin–orbit coupling.", "The remaining notes are on the crystal's structure and ground state.", "The gap in r²SCAN is typically 20 to 30% too narrow, by our tests."], "structure": {"cell": {"a": 6.032, "b": 8.546, "c": 18.089}, "sites": [["Ba", "4g", 0, 0.2364, 0], ["Ba", "8l", 0, 0.2596, 0.3387], ["Y", "2b", 0, 0.5, 0.5], ["Y", "2c", 0.5, 0.5, 0], ["Y", "4i", 0, 0, 0.172], ["W", "4j", 0.5, 0, 0.3348], ["O", "4h", 0, 0.2464, 0.5], ["O", "8l", 0, 0.2731, 0.1695], ["O", "8m", 0.2497, 0, 0.0897], ["O", "8m", 0.2705, 0, 0.2608], ["O", "8m", 0.2749, 0, 0.4106]], "relaxed_in": "r²SCAN", "starting_structure": "a calculated one from the Materials Project"}, "values": {"static_permittivity": null, "electronic_permittivity": 4.31, "ionic_permittivity": null, "refractive_index": 2.08, "principal_refractive_indices": [2.075, 2.076, 2.076], "birefringence": 0.001, "reflectance_below_the_gap": 0.122, "electronic_polarisability_Å3_per_formula_unit": 29.2, "static_permittivity_tensor": null, "electronic_permittivity_tensor": [[4.31, 0, 0], [0, 4.31, 0], [0, 0, 4.31]], "born_charges_e": [{"site": "Ba1", "mean": 2.74, "tensor": [[2.55, 0, 0], [0, 2.72, 0], [0, 0, 2.95]]}, {"site": "Ba2", "mean": 2.73, "tensor": [[2.81, 0, 0], [0, 2.75, -0.07], [0, -0.07, 2.63]]}, {"site": "Y1", "mean": 4.06, "tensor": [[3.76, 0, 0], [0, 4.14, 0], [0, 0, 4.29]]}, {"site": "Y2", "mean": 4.61, "tensor": [[4.59, 0, 0], [0, 4.7, 0], [0, 0, 4.53]]}, {"site": "Y3", "mean": 4.55, "tensor": [[4.73, 0, 0], [0, 4.45, 0], [0, 0, 4.47]]}, {"site": "W", "mean": 7.53, "tensor": [[7.6, 0, 0], [0, 7.5, 0], [0, 0, 7.48]]}, {"site": "O1", "mean": -2.8, "tensor": [[-2.22, 0, 0], [0, -3.79, 0], [0, 0, -2.38]]}, {"site": "O2", "mean": -2.7, "tensor": [[-1.75, 0, 0], [0, -4.65, 0.13], [0, 0.1, -1.71]]}, {"site": "O3", "mean": -2.72, "tensor": [[-2.93, 0, 0.69], [0, -2.28, 0], [0.73, 0, -2.96]]}, {"site": "O4", "mean": -2.77, "tensor": [[-3.33, 0, -1.53], [0, -1.77, 0], [-1.49, 0, -3.2]]}, {"site": "O5", "mean": -2.72, "tensor": [[-3.23, 0, 1.46], [0, -1.7, 0], [1.51, 0, -3.22]]}], "infrared_active_frequencies_cm-1": [-94, -17, 25, 58, 66, 71, 73, 76, 86, 105, 111, 121, 131, 136, 172, 172, 173, 183, 188, 190, 205, 224, 260, 265, 277, 287, 298, 330, 334, 413, 418, 538, 549, 556, 563, 567, 590, 597, 726, 822], "permittivity_that_each_adds": null, "other_optical_frequencies_cm-1": [-116, -108, -108, 55, 63, 65, 67, 71, 73, 75, 80, 82, 83, 96, 98, 100, 110, 112, 133, 139, 174, 182, 194, 194, 213, 215, 219, 241, 255, 259, 295, 327, 376, 379, 383, 401, 409, 412, 533, 553, 558, 572, 589, 590, 739, 764, 832], "highest_polar_longitudinal_frequency_cm-1": 822}, "ground_state": {"method": "r²SCAN", "program": "dft", "energy_above_hull_meV_per_atom": 13, "magnetic_order": "none"}, "notes_on_the_results": {"notes": ["The static permittivity is too unsure to count as a result. A vibration at Γ is imaginary, at 116i cm⁻¹, so in r²SCAN the crystal would distort, unless zero-point motion or heat holds it. The ions' response holds only at a minimum. Moving the atoms along the vibration at 116i cm⁻¹ would lower the space group to C2/m. From the electrons and the real vibrations alone, the static permittivity would be 94.2 along a, 101 along b and 41.7 along c, with a mean of 78.8. That leaves out a polar vibration that came out imaginary or at zero, so a real crystal's value may be far higher for a field along that vibration's dipole.", "The lowest optical vibration's kinetic energy is 99% O, and the highest one's 100% O.", "By site, the lowest vibration's kinetic energy is 40% O1, 24% O3, 16% O2 and 13% O5.", "The structure's symmetry forbids piezoelectricity.", "The remaining notes are on the crystal's structure and ground state.", "The crystal lies 13 meV per atom above another structure of this formula, one built by analogy with a form of Ba₃Lu₂MoO₉, in space group P-3m1."], "on_the_method": {"known_error": "In our tests against measurements, in r²SCAN, electronic permittivities under 5, in transition metals' compounds, were typically 10% off (4 crystals)."}}, "run_times": {"this_property": ["r²SCAN DFPT Γ-point phonons, permittivity and Born charges with their ground state (30 atoms, 48 k-points, further k-points of its own for the field's response): 8 s on one H100 GPU."]}}